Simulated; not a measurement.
{"title": "NH₃(g) + CH₃* → NH₂* + CH₄(g), at a surface B atom next to Ga on otherwise H-covered GaN(0001)", "sort": "exchange with a surface group", "process": "epitaxy on GaN from the vapour, or its doping, pretreatment or contamination", "equation": "NH₃(g) + CH₃* → NH₂* + CH₄(g)", "surface": "H-covered GaN(0001): the face that ends in Ga. Three top atoms in four bear H, except at the reacting site. The site is two neighbouring top atoms (B and Ga), of which the first bears CH₃ and the second H. The step takes place at the first of those two atoms. In the equation, * marks a group on the surface.", "molecules": ["ammonia"], "series": [{"series": "exchange with a surface group, as the site's atoms change (reaction: NH₃(g) + CH₃* → NH₂* + CH₄(g); crystal: GaN; face: (0001); cover of the other sites: H; other atom's group: H)", "what_changes": "the site's atoms", "here": "at a surface B atom next to Ga, with one top atom in four uncovered"}], "method": {"slab": "The slab has 8 atomic layers, and was built at the bulk's r²SCAN+rVV10 lattice constants. Its lowest two layers are held, as is the underside's ending of H on three dangling bonds in four and BF₃ on the fourth. The top's reconstruction and cover were chosen, and weren't tested against others. For this record DFT relaxed all but the 45 held atoms of the slab's 129 (Ga₄₇B₄CH₂₀N₄₈F₉), in a periodic cell of 11.01 by 11.01 Å at 120° (1.05 nm²) that is 27.5 Å high.", "dft": "Plane-wave PAW DFT in our DFT code, with a cutoff of 570 eV (around which the plane waves fade out), a 2×2 mesh of k-points shifted from Γ by 0.5 and 0.5 of a step, Gaussian smearing of 0.02 eV and a dipole correction. Each gas is one molecule in a box, at the same cutoff. Structures were converged on r²SCAN+rVV10's own forces, to 0.03 eV/Å unless a doubt says otherwise, by our optimiser, in which a learned potential only chooses the next point. Each energy is then a single point with a search for lower electronic states, magnetic ones included. The values in HSE06-D3(BJ), rev-vdW-DF2, RPBE and ωB97M-V are such single points on r²SCAN+rVV10's structures, and not those methods' own minima or saddles. RPBE has no dispersion term, so can put a state that dispersion binds, as it does a large adsorbed molecule, far too high.", "search": "Paths were searched with the potential PET-MAD (PET-MAD-S 1.6, learned from r²SCAN without spin), with D3(BJ) added. From 1 choice of reacting atoms it relaxed 96 poses with the bonds half made, tried to climb from 2 of them to saddles, and drove the bonds from 10 other starts, and found 12 paths, repeats included. 2 of the lowest paths were then tried in DFT. The record gives one that runs downhill from the gas if there is one, and otherwise the lowest, preferring those without side reactions. Each saddle has a negative curvature in DFT, and was followed down on both sides. A lower path, or another reaction altogether, may exist. Any barrier between the gas and the path's start wasn't searched for in DFT.", "zero_point_terms": "They are harmonic, from the vibrations of 12 atoms at and around the reacting bonds, with all the others held. Each is for r²SCAN+rVV10's own states, and needn't suit a method whose value is between others.", "warnings": "The optimiser's points go through the program's interface for dynamics, which can warn of a trajectory's energy whenever the search jumps to an unrelated structure. A real change of electronic state at a given structure shows against its single point, and is then listed as a doubt."}, "known_errors": ["This sort of step hasn't been checked against measurements. Where 17 of our saddles' energies from the gas were set against experiments, mostly for small molecules on silicon and metals, r²SCAN+rVV10 was off by 0.38 eV on average (70% of their mean size), and too low in 16. On the same structures the error was 0.30 eV (55%) in rev-vdW-DF2, 0.28 eV (51%) in RPBE.", "In 94 random steps of this kind, a second search with two to four times the tries found a path more than 0.1 eV lower, or one with no barrier, in 6, where barriers averaged 1.0 eV. Six slower ones hadn't ended, and neither search can find a mechanism that wasn't among its routes.", "On our structures, mostly of non-metals, VASP's single points repeated 133 of r²SCAN+rVV10's barriers to 0.008 eV on average (1% of their mean size), and 159 reaction energies to 0.012 eV (1%). A finer k-mesh moved such values by under 0.01 eV on average (under 1%), and by 0.17 eV at most.", "Energies are electronic ones, extrapolated to no smearing, with no zero-point, thermal or entropy terms and no spin–orbit coupling. They hold for this slab and coverage, and the slab's size wasn't varied for this case."], "reacting_bonds": {"site_and_mechanism": "the molecule's H atom bonds to the surface group's C atom, and the rest of the molecule stays on the surface", "bonds_to_form": ["H131–C126"], "bonds_to_break": ["N130–H131", "B6–C126"], "pairs_that_the_search_drew_together": ["N130–B6"]}, "outcome": "One saddle was found on the path.", "values": [{"quantity": "barrier", "definition": "The energy of the saddle less that of the path's start.", "eV": {"r²SCAN+rVV10": 1.95, "HSE06-D3(BJ)": 2.05, "rev-vdW-DF2": 1.85, "RPBE": 1.85, "ωB97M-V": 2.14}, "agreement": "The slab's 4 methods with dispersion span 0.29 eV, or 15% of r²SCAN+rVV10's value.", "zero_point_term_to_add_eV": {"r²SCAN+rVV10": -0.19}}, {"quantity": "saddle's energy from the gas", "definition": "The energy of the saddle less that of the reactants apart. It's negative where the saddle lies below the gas's level.", "eV": {"r²SCAN+rVV10": 0.01, "HSE06-D3(BJ)": 0.13, "rev-vdW-DF2": 0.14, "RPBE": 0.73, "ωB97M-V": 0.18}, "agreement": "The slab's 4 methods with dispersion agree on the sign, and span 0.17 eV.", "zero_point_term_to_add_eV": {"r²SCAN+rVV10": -0.05}}, {"quantity": "reverse barrier", "definition": "The energy of the saddle less that of the path's end.", "eV": {"r²SCAN+rVV10": 1.17, "HSE06-D3(BJ)": 1.21, "rev-vdW-DF2": 1.19, "RPBE": 1.63, "ωB97M-V": 1.37}, "agreement": "The slab's 4 methods with dispersion span 0.20 eV, or 17% of r²SCAN+rVV10's value.", "zero_point_term_to_add_eV": {"r²SCAN+rVV10": -0.06}}, {"quantity": "adsorption energy", "definition": "The energy of the path's start less that of the reactants apart. It's negative where the gas binds, before it reacts. Only places near the reacting sites were searched.", "eV": {"r²SCAN+rVV10": -1.94, "HSE06-D3(BJ)": -1.92, "rev-vdW-DF2": -1.71, "RPBE": -1.12, "ωB97M-V": -1.95}, "agreement": "The slab's 4 methods with dispersion agree on the sign, and span 0.24 eV, or 12% of r²SCAN+rVV10's value. RPBE, without dispersion, has the same sign as r²SCAN+rVV10.", "zero_point_term_to_add_eV": {"r²SCAN+rVV10": 0.14}}, {"quantity": "reaction energy", "definition": "The energy of the products apart less that of the reactants apart. It's negative where the step releases energy. The surface after was relaxed from this path's end, and may not be in its lowest form.", "eV": {"r²SCAN+rVV10": -0.96, "HSE06-D3(BJ)": -0.86, "rev-vdW-DF2": -0.88, "RPBE": -1.05, "ωB97M-V": -0.96}, "agreement": "The slab's 4 methods with dispersion agree on the sign, and span 0.10 eV, or 10% of r²SCAN+rVV10's value. RPBE, without dispersion, has the same sign as r²SCAN+rVV10.", "zero_point_term_to_add_eV": {"r²SCAN+rVV10": -0.03}}, {"quantity": "reaction energy before anything leaves", "definition": "The energy of the path's end less that of the reactants apart.", "eV": {"r²SCAN+rVV10": -1.16, "HSE06-D3(BJ)": -1.07, "rev-vdW-DF2": -1.05, "RPBE": -0.9, "ωB97M-V": -1.19}, "agreement": "The slab's 4 methods with dispersion agree on the sign, and span 0.14 eV, or 12% of r²SCAN+rVV10's value. RPBE, without dispersion, has the same sign as r²SCAN+rVV10.", "zero_point_term_to_add_eV": {"r²SCAN+rVV10": 0.01}}, {"quantity": "desorption energy of what leaves", "definition": "The energy of the products apart less that of the path's end. It includes the surface's relaxation afterwards, and no barrier to it was searched for.", "eV": {"r²SCAN+rVV10": 0.19, "HSE06-D3(BJ)": 0.22, "rev-vdW-DF2": 0.17, "RPBE": -0.14, "ωB97M-V": 0.23}, "agreement": "The slab's 4 methods with dispersion agree on the sign, and span 0.06 eV, or 32% of r²SCAN+rVV10's value. RPBE, without dispersion, has the opposite sign to r²SCAN+rVV10.", "zero_point_term_to_add_eV": {"r²SCAN+rVV10": -0.04}}], "rate_constants": {"about": "log₁₀ of rates in s⁻¹ over one saddle at one site, by harmonic transition-state theory. Each takes its method's energies, and r²SCAN+rVV10's quantum vibrations of the atoms that the zero-point terms cover, with those under 50 cm⁻¹ raised to that. The spread is that of the methods with dispersion. It isn't the whole error, since tunnelling, other paths, anharmonic motion and the other atoms' entropy are left out. None is given where a barrier is too low for the theory, or from a molecule that the method binds by under 3kT. They haven't been checked against measurements, and aren't rates of growth or etching.", "tables": [{"of": "From the gas over the saddle. It's for a free site and an ideal gas at 1 Torr, and holds while adsorbed molecules mostly desorb again. None is given where they would mostly fill the site.", "rates": [{"celsius": 700, "log10_per_second": {"r²SCAN+rVV10": 2.6, "HSE06-D3(BJ)": 1.9, "rev-vdW-DF2": 1.9, "RPBE": -1.1, "ωB97M-V": 1.7}, "spread_in_decades": 0.9}, {"celsius": 900, "log10_per_second": {"r²SCAN+rVV10": 2.6, "HSE06-D3(BJ)": 2.1, "rev-vdW-DF2": 2.1, "RPBE": -0.4, "ωB97M-V": 1.9}, "spread_in_decades": 0.7}, {"celsius": 1100, "log10_per_second": {"r²SCAN+rVV10": 2.7, "HSE06-D3(BJ)": 2.3, "rev-vdW-DF2": 2.2, "RPBE": 0.1, "ωB97M-V": 2.1}, "spread_in_decades": 0.6}]}, {"of": "From the path's start over the saddle. The molecule can desorb instead, so this doesn't rank gases by how readily they react.", "rates": [{"celsius": 700, "log10_per_second": {"r²SCAN+rVV10": 3.7, "HSE06-D3(BJ)": 3.2, "rev-vdW-DF2": 4.3, "RPBE": 4.2, "ωB97M-V": 2.8}, "spread_in_decades": 1.5}, {"celsius": 900, "log10_per_second": {"r²SCAN+rVV10": 5.4, "HSE06-D3(BJ)": 4.9, "rev-vdW-DF2": 5.8, "RPBE": 5.8, "ωB97M-V": 4.5}, "spread_in_decades": 1.3}, {"celsius": 1100, "log10_per_second": {"r²SCAN+rVV10": 6.5, "HSE06-D3(BJ)": 6.1, "rev-vdW-DF2": 6.9, "RPBE": 6.9, "ωB97M-V": 5.8}, "spread_in_decades": 1.1}]}]}, "states": {"about": "All of these are r²SCAN+rVV10's, unless a key names another method. An atom's number is its place in the cell, and a bonded neighbour is any atom within about 1.3 times the sum of the covalent radii, which at a saddle can be a mere contact. Energies count from the surface before the step, with any arriving gas far away. An imaginary wavenumber is from DFT's curvature along a direction that the optimiser's model gave, so its size is a lower limit. Stiff vibrations are the harmonic ones above 1300 cm⁻¹, of the atoms around the reacting bonds alone. A slab's gap and edges are those of the whole thin slab at its k-points, surface states and underside included, so they aren't the material's own. Those points omit Γ, so they can overstate even the slab's gap, and serve only to compare states. Where a molecule has no bound empty level, its LUMO is a state of its box. The dipole is the whole cell's, and is positive where its positive end is on top.", "in_order": [{"state": "the surface before the step", "is": "a minimum", "lengths_Å": {"B6–C126": 1.6}, "stiff_vibrations_per_cm": [1351, 1455, 1458, 3003, 3051, 3101], "bonded_neighbours_Å": {"B6": "C126 1.60, N17 1.64, N16 1.70, N20 1.70", "C126": "H129 1.09, H128 1.10, H127 1.10, B6 1.60"}, "bader_charges_e": {"B6": 2.13, "C126": -0.63}, "gap_eV": {"r²SCAN+rVV10": 3.19, "HSE06-D3(BJ)": 4.08}, "band_edges_from_the_vacuum_eV": {"r²SCAN+rVV10": {"highest_filled": -7.04, "lowest_empty": -3.85}, "HSE06-D3(BJ)": {"highest_filled": -7.56, "lowest_empty": -3.48}}, "dipole_e_Å": 0.69}, {"state": "the arriving gas", "is": "a molecule of NH₃", "lengths_Å": {"N130–H131": 1.01}, "stiff_vibrations_per_cm": [1670, 1670, 3475, 3593, 3595], "bonded_neighbours_Å": {"N130": "H133 1.01, H131 1.01, H132 1.01", "H131": "N130 1.01"}, "bader_charges_e": {"N130": -1.05, "H131": 0.35}, "homo_lumo_gap_eV": {"r²SCAN+rVV10": 6.24, "HSE06-D3(BJ)": 6.76}}, {"state": "the path's start", "is": "a minimum", "energy_eV": -1.94, "lengths_Å": {"H131–C126": 2.85, "N130–H131": 1.02, "B6–C126": 1.61, "N130–B6": 3.81}, "bonded_neighbours_Å": {"B6": "C126 1.61, N17 1.65, N16 1.68, N20 1.70", "C126": "H129 1.09, H128 1.09, H127 1.10, B6 1.61", "N130": "H131 1.02, H133 1.02, H132 1.02, Ga1 2.04", "H131": "N130 1.02"}, "bader_charges_e": {"B6": 2.13, "C126": -0.61, "N130": -1.17, "H131": 0.44, "sum over the atoms from the gas": 0.13}, "gap_eV": {"r²SCAN+rVV10": 3.29, "HSE06-D3(BJ)": 4.19}, "dipole_e_Å": 1.17, "other_bonds_since_the_reactants": "Ga1–N130 formed"}, {"state": "the saddle", "is": "a saddle", "energy_eV": 0.01, "lengths_Å": {"H131–C126": 1.29, "N130–H131": 1.47, "B6–C126": 2.11, "N130–B6": 3.28}, "angles_deg": {"N130–H131–C126": 160, "B6–C126–H131": 74}, "imaginary_wavenumber_per_cm": 1138, "bonded_neighbours_Å": {"B6": "N16 1.57, N17 1.58, N20 1.63", "C126": "H129 1.09, H127 1.09, H128 1.10, H131 1.29", "N130": "H132 1.01, H133 1.01, Ga1 1.90", "H131": "C126 1.29"}, "bader_charges_e": {"B6": 2.13, "C126": -0.42, "N130": -1.25, "H131": 0.37}, "gap_eV": {"r²SCAN+rVV10": 3.12, "HSE06-D3(BJ)": 3.99}, "dipole_e_Å": 0.96, "other_bonds_since_the_reactants": "Ga1–N130 formed"}, {"state": "the path's end", "is": "a minimum", "energy_eV": -1.16, "lengths_Å": {"H131–C126": 1.09, "N130–H131": 2.83, "B6–C126": 3.66, "N130–B6": 3.67}, "bonded_neighbours_Å": {"B6": "N17 1.51, N16 1.51, N20 1.55", "C126": "H128 1.09, H129 1.09, H131 1.09, H127 1.09", "N130": "H132 1.01, H133 1.01, Ga1 1.85", "H131": "C126 1.09"}, "bader_charges_e": {"B6": 2.26, "C126": 0.01, "N130": -1.28, "H131": 0.02}, "gap_eV": {"r²SCAN+rVV10": 2.5, "HSE06-D3(BJ)": 3.49}, "dipole_e_Å": 0.72, "other_bonds_since_the_reactants": "Ga1–N130 formed"}, {"state": "the surface after the step", "is": "a minimum", "lengths_Å": {"N130–B6": 3.67}, "stiff_vibrations_per_cm": [1559, 3505, 3597], "bonded_neighbours_Å": {"B6": "N17 1.51, N16 1.51, N20 1.55", "N130": "H132 1.01, H133 1.01, Ga1 1.85"}, "bader_charges_e": {"B6": 2.26, "N130": -1.29}, "gap_eV": {"r²SCAN+rVV10": 2.45, "HSE06-D3(BJ)": 3.44}, "band_edges_from_the_vacuum_eV": {"r²SCAN+rVV10": {"highest_filled": -6.27, "lowest_empty": -3.82}, "HSE06-D3(BJ)": {"highest_filled": -6.91, "lowest_empty": -3.47}}, "dipole_e_Å": 0.66, "other_bonds_since_the_reactants": "Ga1–N130 formed"}, {"state": "the leaving gas", "is": "a molecule of CH₄", "lengths_Å": {"H131–C126": 1.09}, "bonded_neighbours_Å": {"C126": "H127 1.09, H128 1.09, H129 1.09, H131 1.09", "H131": "C126 1.09"}, "bader_charges_e": {"C126": 0.02, "H131": 0.0}, "homo_lumo_gap_eV": {"r²SCAN+rVV10": 9.74, "HSE06-D3(BJ)": 10.18}}]}, "structures": {"about": "Positions in Å of the reacting groups and the atoms that hold them, with the vacuum along +z. The slab is periodic in its plane, so two bonded atoms may be printed a cell apart. The minima and saddles are r²SCAN+rVV10's.", "the path's start": "Ga1 3.66 0.09 16.28; B6 3.64 3.18 16.29; N16 4.46 1.81 15.77; N17 2.08 3.18 15.77; N20 4.49 4.55 15.74; C126 3.67 3.26 17.90; H127 3.36 4.25 18.26; H128 2.97 2.56 18.38; H129 4.66 3.09 18.33; N130 3.68 -0.04 18.32; H131 4.34 0.62 18.73; H132 3.97 -0.98 18.59; H133 2.75 0.13 18.70", "the saddle": "Ga1 3.64 0.10 16.36; B6 3.66 3.14 16.13; N16 4.46 1.85 15.73; N17 2.12 3.17 15.77; N20 4.47 4.51 15.77; C126 3.64 3.31 18.23; H127 3.31 4.29 17.88; H128 2.93 3.12 19.03; H129 4.64 3.44 18.65; N130 3.63 0.60 18.19; H131 3.59 2.05 17.98; H132 4.47 0.38 18.72; H133 2.83 0.29 18.73", "the path's end": "Ga1 3.63 0.11 16.46; B6 3.66 3.17 15.86; N16 4.44 1.88 15.74; N17 2.15 3.18 15.76; N20 4.45 4.50 15.75; C126 3.58 4.10 19.40; H127 3.61 4.98 18.74; H128 2.72 4.20 20.06; H129 4.50 4.06 19.97; N130 3.57 0.41 18.29; H131 3.47 3.19 18.81; H132 4.47 0.49 18.75; H133 3.03 -0.28 18.80"}, "run_times": ["relaxations with the learned potential PET-MAD and D3(BJ) (129 atoms): 30 s on 8 vCPUs (Intel Xeon).", "search for the step's paths with the learned potential PET-MAD and D3(BJ) (133 atoms): 886 s on 16 vCPUs (AMD EPYC).", "r²SCAN+rVV10 relaxation in our DFT code, with the learned potential PET-MAD choosing the steps, 3 runs (128 to 133 atoms): 131 to 249 s each on 16 vCPUs (Intel Xeon).", "r²SCAN+rVV10 single point in our DFT code, with a search for lower electronic states, 6 runs (128 to 133 atoms): 140 to 651 s each on 16 vCPUs (AMD EPYC, AMD EPYC 9R45, Intel Xeon).", "r²SCAN+rVV10 relaxation of a molecule in our DFT code, with the learned potential PET-MAD choosing the steps, 2 runs (4 to 5 atoms): 19 to 22 s each on 8 vCPUs (AMD EPYC).", "r²SCAN+rVV10 single point of a molecule in our DFT code, with a search for lower electronic states, 2 runs (4 to 5 atoms): 16 to 19 s each on 8 vCPUs (AMD EPYC).", "r²SCAN+rVV10 search for saddles and their ends in our DFT code, with the learned potential PET-MAD choosing the steps (133 atoms): 1,032 s on 16 vCPUs (Intel Xeon).", "rev-vdW-DF2 single point of a molecule in our DFT code, with a search for lower electronic states, 2 runs (4 to 5 atoms): 11 to 21 s each on 8 vCPUs (AMD EPYC, Intel Xeon).", "RPBE single point of a molecule in our DFT code, with a search for lower electronic states, 2 runs (4 to 5 atoms): 7 to 11 s each on 8 vCPUs (AMD EPYC, Intel Xeon).", "HSE06-D3(BJ) single point of a molecule in our DFT code, with a search for lower electronic states, 2 runs (4 to 5 atoms): 12 to 21 s each on 8 vCPUs (AMD EPYC, Intel Xeon).", "ωB97M-V single point of a molecule in our DFT code, with a search for lower electronic states, 2 runs (4 to 5 atoms): 30 to 56 s each on 8 vCPUs (AMD EPYC, Intel Xeon).", "rev-vdW-DF2 single point in our DFT code, with a search for lower electronic states (129 atoms): 228 s on 16 vCPUs (Intel Xeon).", "RPBE single point in our DFT code, with a search for lower electronic states (129 atoms): 104 s on 16 vCPUs (AMD EPYC).", "HSE06-D3(BJ) single point in our DFT code, with a search for lower electronic states (129 atoms): 32 s on one H100.", "ωB97M-V single point in our DFT code, with a search for lower electronic states (129 atoms): 72 s on one H100.", "rev-vdW-DF2 single points on 4 structures in our DFT code, with a search for lower electronic states (133 atoms): 493 s on 16 vCPUs (AMD EPYC).", "RPBE single points on 4 structures in our DFT code, with a search for lower electronic states (133 atoms): 575 s on 16 vCPUs (Intel Xeon).", "HSE06-D3(BJ) single points on 4 structures in our DFT code, with a search for lower electronic states (133 atoms): 106 s on one H100.", "ωB97M-V single points on 4 structures in our DFT code, with a search for lower electronic states (133 atoms): 275 s on one H100.", "r²SCAN+rVV10 force constants by finite differences in our DFT code, 5 runs (128 to 133 atoms): 783 to 2,149 s each on 16 vCPUs (AMD EPYC).", "r²SCAN+rVV10 force constants by finite differences in our DFT code, 2 runs (4 to 5 atoms): 49 to 96 s each on 8 vCPUs (AMD EPYC)."]}